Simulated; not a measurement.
{"formula": "C12H12NaO12Tb", "space_group": "C222_1", "property": "refractive index and optical absorption", "method": {"name": "r²SCAN+rVV10 by independent particles, moved to HSE06's gap, without excitons, local fields, phonons or spin–orbit coupling", "program": "our DFT code", "known_error": "We have no test with 4f electrons held in the core, and in our tests on 54 other crystals with direct gaps over 1.2 eV, it missed the refractive index measured below the gap by 3% on average."}, "notes": ["Local fields would lower the index and the absorption most for light polarised perpendicular to its layers. In our tests on four layered semiconductors, that index less the one within the layers was 0.2 to 0.6 too high, so a large birefringence may be half the real one, and a small one many times too small or of the wrong sign. The 4f electrons of Tb are held in the core, so every transition from or to them is missing, and the real crystal can absorb light below these onsets.", "The onsets share the error of HSE06's gap. In our tests on six semiconductors with 4f electrons in the core, HSE06's gap was narrower than the measured one, mostly an edge of absorption, by 0.35 eV on average and by up to 0.6.", "Coordinates of k are in the reciprocal axes of the conventional cell.", "The remaining notes are on the crystal's structure and ground state.", "Tb is calculated as trivalent, with its 4f electrons held in the core, so their moment and levels are left out. Its PAW file is pslibrary's, regenerated with an added f projector that was set by agreement with VASP.", "Tb's filled 4f level can really lie above the anions' bands, and narrow the gap greatly.", "The gap in r²SCAN+rVV10 is usually too narrow, unless a real 4f level lies inside it."], "values": {"refractive_index_at_long_wavelengths": 1.68, "electronic_permittivity": 2.82, "refractive_index_at_589_nm": 1.71, "refractive_index_at_589_nm_by_polarisation": {"along a": 1.73, "along b": 1.82, "along c": 1.58}, "birefringence_at_long_wavelengths": 0.205, "birefringence_at_589_nm": 0.243, "abbe_number": 26, "onset_of_direct_absorption_at_1_per_μm_eV": 4.48, "onset_above_band_gap_eV": 0.71, "onset_of_direct_absorption_at_10_per_μm_eV": 4.52, "direct_absorption_at_589_nm_per_μm": 0, "efficiency_of_an_ideal_solar_cell_0.5_μm_thick_by_direct_absorption_percent": 0.0}, "structure": {"cell": {"a": 6.792, "b": 30.317, "c": 7.408}, "sites": [["Na", "4b", 0, 0.1413, 0.25], ["Tb", "4b", 0, 0.6953, 0.25], ["H", "8c", 0.1111, 0.3494, 0.3819], ["H", "8c", 0.1083, 0.0987, 0.9118], ["H", "8c", 0.1197, 0.1038, 0.596], ["H", "8c", 0.2228, 0.2909, 0.2284], ["H", "8c", 0.185, 0.0309, 0.7621], ["H", "8c", 0.185, 0.0512, 0.2419], ["C", "4b", 0, 0.415, 0.25], ["C", "4b", 0, 0.4642, 0.25], ["C", "4b", 0, 0.5558, 0.25], ["C", "4b", 0, 0.6046, 0.25], ["C", "8c", 0.0916, 0.2863, 0.3119], ["C", "8c", 0.1076, 0.2429, 0.4128], ["C", "8c", 0.1782, 0.4671, 0.7451], ["C", "8c", 0.1778, 0.4873, 0.2566], ["O", "8c", 0.0095, 0.1007, 0.5141], ["O", "8c", 0.042, 0.2418, 0.5704], ["O", "8c", 0.0779, 0.3205, 0.4422], ["O", "8c", 0.1595, 0.3947, 0.2831], ["O", "8c", 0.1616, 0.3743, 0.7533], ["O", "8c", 0.1821, 0.2103, 0.332]], "relaxed_in": "r²SCAN+rVV10", "starting_structure": "a measured one from the Crystallography Open Database"}, "ground_state": {"method": "r²SCAN+rVV10", "program": "our DFT code", "energy_above_hull_meV_per_atom": 134, "magnetic_order_without_4f_moments": "none"}, "notes_on_the_results": {"notes": ["Every transition is moved up by 0.72 eV, which makes the least direct gap 3.77 eV, as in HSE06. That is also its band gap.", "The transition across r²SCAN+rVV10's least direct gap, at the zone-boundary point k = (0, 1, 0), is forbidden or nearly so: its Kane energy 2|p|²/m is under 0.01 eV. The first transition at that point whose mean Kane energy is 1 eV or more lies 1.04 eV higher.", "Direct absorption that is under 1 per μm, but can still matter in a thick piece, begins at the least direct gap of 3.77 eV.", "Some polarisation reaches 1 per μm at 4.47 eV, and at 5.07 eV all of them do, a spread of 0.59 eV. By axis, it is first reached at 4.47 eV along a, 4.48 eV along b and 5.07 eV along c.", "Up to 11 eV, the mean ε₂, smoothed by 0.1 eV, has 6 peaks, of which the lowest in energy and the most prominent are 4.2 at 4.8 eV, 3.0 at 6.3 eV, 1.6 at 7.9 eV and 1.7 at 10.3 eV."]}, "run_times": {"this_property": ["Our DFT code, HSE06 single point with band energies (76 atoms, 9 k-points, bands at 5 k-points): 9.4 min on 16 vCPUs (AMD EPYC).", "Our DFT code, r²SCAN+rVV10 single point with independent-particle optics (76 atoms, 20 k-points, 10-point k-mesh for the optics, 346 bands, k·p interpolation between the k-points): 77 s on 16 vCPUs (AMD EPYC).", "Our DFT code, r²SCAN+rVV10 single point with independent-particle optics (76 atoms, 20 k-points, 1 k-point for the optics, 117 empty bands): 66 s on 16 vCPUs (AMD EPYC).", "Together these used 3.1 vCPU-hours."]}}